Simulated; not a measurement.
{"series": "Capture at the levels of F_O in α-Al₂O₃", "what_changes": "the charge", "about": "These values are gathered from the members' own records, and the series may have further members that aren't given here. A pair of members is compared in the methods that have both. The methods disagree on it if two put it in opposite orders, each by more than any stated margin, and it's otherwise too close to tell if one is within that margin. Signs are counted likewise. A percentage is null where the mean size is within the margin. Agreement between methods doesn't show that they're right.", "quantities": [{"quantity": "the level above the valence band, in eV", "methods_and_checks": ["DFT, in supercells of 120 to 224 sites, with the screened hybrid HSE06, r²SCAN with 1/ε∞ of exact exchange (DD-r²SCAN), the middle-range hybrid HISS and plain r²SCAN. Each has its own band edges and its own curves, along the line between the two charges' minima. A small v is a vacancy. HSE06's levels passed their lab check, missing 55 measured ones, mostly in Si, Ge and GaN, by 0.13 eV on average (10% of the gap), while HISS's and r²SCAN's failed it. HSE06's differences within a host missed by 0.14 eV, nearly their own mean size, its only three in oxides were about 0.4 eV too shallow, and no gate oxide or silicon nitride was checked."], "members": [{"member": "(+1/0)", "note": "0 is never the stable charge. It's outside the gap in r²SCAN.", "HSE06": 8.05, "DD-r²SCAN": 9.21, "HISS": 8.9, "r²SCAN": 7.26}, {"member": "(0/-1)", "note": "0 is never the stable charge. Its own record has further notes. In F_O(-1), F has left its site.", "HSE06": 6.99, "DD-r²SCAN": 8.31, "HISS": 7.81, "r²SCAN": 6.29}], "agreement": {"margin": 0.03, "all methods": {"on_each_member's_sign": {"agree": 2, "disagree": 0}, "on_each_pair's_order": {"disagree": 0}}, "DD-r²SCAN against HSE06": {"on_each_member's_sign": {"agree": 2, "disagree": 0}, "on_each_pair's_order": {"disagree": 0}, "mean_difference": 1.24, "mean_absolute_difference_as_percent_of_the_mean_size": 16.5, "mean_absolute_difference_in_changes_between_members_as_percent_of_their_mean_size": 15.1}, "HISS against HSE06": {"on_each_member's_sign": {"agree": 2, "disagree": 0}, "on_each_pair's_order": {"disagree": 0}, "mean_difference": 0.835, "mean_absolute_difference_as_percent_of_the_mean_size": 11.1, "mean_absolute_difference_in_changes_between_members_as_percent_of_their_mean_size": 2.8}, "r²SCAN against HSE06": {"on_each_member's_sign": {"agree": 2, "disagree": 0}, "on_each_pair's_order": {"disagree": 0}, "mean_difference": -0.745, "mean_absolute_difference_as_percent_of_the_mean_size": 9.9, "mean_absolute_difference_in_changes_between_members_as_percent_of_their_mean_size": 8.5}}}, {"quantity": "the mean of the two charges' relaxation energies, in eV", "methods_and_checks": ["DFT, in supercells of 120 to 224 sites, with the screened hybrid HSE06, r²SCAN with 1/ε∞ of exact exchange (DD-r²SCAN), the middle-range hybrid HISS and plain r²SCAN. Each has its own band edges and its own curves, along the line between the two charges' minima. A small v is a vacancy. These missed their lab check: 20 in HSE06, mostly in GaN, were too large by 0.17 eV on average (53% of their mean), as an offset and not a factor, though changes within a host were good to 28%."], "members": [{"member": "(+1/0)", "note": "0 is never the stable charge. HSE06's, DD-r²SCAN's, HISS's and r²SCAN's rest on an extended curve."}, {"member": "(0/-1)", "note": "0 is never the stable charge. Its own record has further notes. In F_O(-1), F has left its site. HSE06's and r²SCAN's rest on an extended curve.", "HSE06": 2.24, "DD-r²SCAN": 2.44, "HISS": 2.51, "r²SCAN": 2.24}]}, {"quantity": "the classical barrier to capturing an electron, in eV, where the level is in the gap and the curves give one under 2.5", "methods_and_checks": ["DFT, in supercells of 120 to 224 sites, with the screened hybrid HSE06, r²SCAN with 1/ε∞ of exact exchange (DD-r²SCAN), the middle-range hybrid HISS and plain r²SCAN. Each has its own band edges and its own curves, along the line between the two charges' minima. A small v is a vacancy. These missed their lab check: half of 16 in HSE06 were 0.12 to 2.3 eV where the measured activation energy is under 0.09, so a high one doesn't show that the real capture is slow."], "members": [{"member": "(+1/0)", "note": "0 is never the stable charge. HSE06's, DD-r²SCAN's and HISS's rest on an extended curve."}, {"member": "(0/-1)", "note": "0 is never the stable charge. Its own record has further notes. In F_O(-1), F has left its site. r²SCAN's rests on an extended curve.", "DD-r²SCAN": 0.02}]}]}